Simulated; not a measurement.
{"formula": "MgWO4", "space_group": "P2/c", "property": "the optical frequencies, with the atoms that move in each", "method": {"name": "lattice dynamics at Γ, starting from the crystal as relaxed in rVV10", "program": "VASP 6.6.1", "run_in": "rVV10", "as_run": ["VASP calculated the vibrations at Γ from displacements in rVV10, for the relaxed crystal."], "in_general": "The harmonic frequencies at the zone centre of the primitive cell are calculated in the ground state's own method and magnetic order, for a metal or an insulator. They leave out the longitudinal shift, anharmonicity and the rest of the zone, so they can't show that a crystal is stable. Against 15 or more crystals' measurements, r²SCAN's and HSE06's highest frequency was typically 2 or 3% off, more if soft. Our DFT code gives the force constants, or VASP the forces on displaced atoms, from which our own scripts take them. The scripts impose the crystal's symmetry and the acoustic sum rule, and find the modes."}, "notes": ["VASP calculated the vibrations at Γ from displacements in rVV10, for the relaxed crystal."], "structure": {"cell": {"a": 4.72, "b": 5.752, "c": 4.987, "beta": 90.47}, "sites": [["Mg", "2e", 0, 0.1712, 0.25], ["W", "2f", 0.5, 0.6829, 0.25], ["O", "4g", 0.2419, 0.1217, 0.5987], ["O", "4g", 0.2824, 0.392, 0.064]], "relaxed_in": "rVV10", "starting_structure": "a measured one from the Crystallography Open Database"}, "values": {"lowest_optical_vibration_at_Γ_in_cm⁻¹": 95, "highest_vibration_at_Γ_without_the_longitudinal_shift_in_cm⁻¹": 878}, "notes_on_the_results": {"notes": ["Optical vibrations at Γ in cm⁻¹, each with the element that has the largest share of its kinetic energy: 95 (90% W), 147 (80% W), 179 (53% W), 188 (71% O), 210 (60% O), 235 (79% O), 259 (80% Mg), 260 (82% Mg), 266 (86% O), 275 (46% O), 287 (61% O), 291 (74% Mg), 306 (94% O), 321 (93% O), 331 (89% O), 341 (69% Mg), 346 (95% O), 352 (63% Mg), 380 (69% O), 405 (96% O), 427 (97% O), 450 (93% O), 487 (96% O), 489 (97% O), 525 (98% O), 545 (89% O), 649 (96% O), 653 (96% O), 683 (97% O), 751 (89% O), 781 (92% O), 829 (99% O), 878 (96% O). In a polar crystal these are the transverse frequencies.", "Each element's frequency in cm⁻¹, if one of its atoms moved in every primitive cell, all in step, with the other atoms held, as a root mean square over sites and directions: Mg 295, W 246 and O 505. The root mean square of all the frequencies at Γ, with the three acoustic ones as zero, is 441 cm⁻¹."]}, "run_times": {"this_calculation": ["VASP, rVV10 forces in one displaced cell for Γ phonons, 20 runs (12 atoms, 72 k-points): 1.7 to 3.7 min each on 16 vCPUs, summing to 55 min."]}}